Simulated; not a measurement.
{"formula": "CuVO3", "space_group": "R-3", "property": "point defect", "of": {"defect": "Mg on Cu's site"}, "method": {"name": "r²SCAN supercell at one k-point, searched from several starting structures in PBEsol, corrected for its size, and set against HSE06's band edges", "program": "VASP 6.6.1, with our DFT code for the band edges and the permittivity, and pydefect 0.10.1 for the correction", "known_error": "Twenty donors' levels were 0.15 eV from measured ones on average, but the seven deeper than 0.1 eV were 0.4 off and the worst 1.4; formation energies were 0.5 eV off for Schottky and Frenkel pairs, nearly all in halides, and a like calculation of neutral oxygen vacancies was 0.8 eV off."}, "notes": ["Charges from +1 to −1 were calculated, in a supercell of 80 atoms whose images lie 9.9 Å apart. There, at one mean-value k-point, away from Γ, VASP relaxed nine defect structures with PBEsol, and then, with r²SCAN, the best at each charge that the defect held. A relaxation stops, often at its first step in the second functional, once it is predicted to gain under 4 meV more in the first or 8 meV in the second, and that gain is counted. One that runs out of steps may have up to 50 meV left. The size correction (after Kumagai and Oba) uses a static permittivity of 17 to 46 by axis.", "Only the nearest neighbours are listed, so longer bonds may be left out.", "The remaining notes are on the crystal's structure and ground state.", "r²SCAN puts Cu's and Ag's filled d levels too high, so such a compound's gap is typically 0.8 to 1.5 eV too narrow, and can close."], "caution": "Some of these results are doubtful; see the notes after them.", "structure": {"cell": {"a": 4.929, "c": 14.059}, "sites": [["Cu", "6c", 0, 0, 0.1415], ["V", "6c", 0, 0, 0.3552], ["O", "18f", 0.0078, 0.37, 0.9237]], "relaxed_in": "r²SCAN", "starting_structure": "a calculated one from the Materials Project"}, "values": {"host_band_gap_eV": 1.45, "stable_charges": [1, 0], "further_charges_may_be_stable": true, "transition_levels": [{"charges": "+1/0", "above_valence_band_eV": 1.43, "below_conduction_band_eV": 0.02, "kind": "shallow donor"}], "formation_energy_with_fermi_level_at_valence_band_top_eV": {"+1": -0.62, "0": 0.81}, "formation_energy_with_fermi_level_in_mid_gap_eV": 0.1, "growth_for_these_energies": {"favours_the_defect": "most", "chemical_potentials_from_elements_at_0_K_eV": {"Mg": -4.89, "Cu": 0.0}, "in_equilibrium_with": ["elemental Cu", "solid V₆O₁₃ from the Materials Project", "solid Mg₂V₂O₇ from the Materials Project"]}}, "ground_state": {"method": "r²SCAN", "program": "our DFT code", "energy_above_hull_meV_per_atom": 0, "magnetic_order": "none"}, "notes_on_the_results": {"notes": ["Aligned by the mean electrostatic potential, HSE06's valence-band top lies 0.66 eV below r²SCAN's, and its conduction-band bottom 0.09 eV above r²SCAN's, whose gap is 0.71 eV with the supercell's settings. Unless it is said below, a deep level stays put while those edges move, so its depth changes by that edge's shift.", "The level (+1/0) is shallow: no deeper state of its electron was found by a search that began in PBEsol, and a hydrogen-like model with a calculated band mass of 1.8 free-electron masses binds it by roughly 0.022 eV.", "At a charge of +1, it has 6 O at 2.05 to 2.15 Å, where Cu had 6 O at 2.02 to 2.24 Å.", "At a charge of −1 the extra electrons spread widely from each of the search's usual starting structures that settled in PBEsol, whose conduction band lies too low. So four distorted starting structures were relaxed again at a k-point where that band lies 0.07 eV higher. None gave a settled structure with those electrons localised in the gap. A DX centre isn't ruled out.", "O₂ is taken as no richer than at 1000 K and 1 bar, and all else is at 0 K. With the Fermi level less than 0.62 eV above the valence-band top its energy is below zero, so it would form until it had pushed the Fermi level back."]}, "run_times": {"this_property": ["Our DFT code, r²SCAN single point (10 atoms, 98 k-points): 5 s on 4 vCPUs (AMD EPYC).", "Our DFT code, HSE06 single point with band energies (10 atoms, 196 k-points, bands at 6 k-points): 85 s on 16 vCPUs (AMD EPYC).", "Our DFT code, r²SCAN single point with band energies (10 atoms, 200 k-points, bands at 4 k-points): 5 s on 4 vCPUs (AMD EPYC).", "Our DFT code, r²SCAN DFPT Γ-point phonons, permittivity and Born charges with their ground state (10 atoms, 432 k-points, further k-points of its own for the field's response): 3.4 min on 4 vCPUs (Intel Xeon Platinum 8259CL).", "pydefect, finite-size charge corrections, 7 runs: 2 to 5 s each on 4 vCPUs (AMD EPYC), summing to 22 s.", "Its runs, timed or not, include those on the perfect crystal, and any on an element, but not those behind its hull of competing phases."]}}